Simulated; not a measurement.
{"formula": "K8Rh3O8", "space_group": "C2/m", "property": "magnetic ground state among collinear orders", "method": {"name": "r²SCAN", "program": "dft", "known_error": "On oxides and halides that come out as metals without a U in our tests, it told rightly whether a magnet has a net moment or is an antiferromagnet in 25 of 44, and gave moments to 32 of 38 that have no magnetic order. Its competing phases and elements may have used any of our builds. Put on one zero, their energies agreed within 0.13 meV per atom in nine of ten, but about one magnetic run in fifty ended in another state."}, "notes": ["The moments are spins alone, and a site's is that within a sphere whose radius is about 0.4 of its atom's shortest bond. That holds only a third to three quarters of a 4d or 5d ion's spin.", "A label such as Rh1 counts that element's sites, in the structure's order.", "The polarisation is averaged over about 0.1 eV.", "Without a U, r²SCAN can turn an insulating oxide or halide with moments into a metal.", "r²SCAN can give a metal moments that are too large, or that the real one lacks, and can choose the wrong order."], "caution": "Some of these results are doubtful; see the notes after them.", "structure": {"cell": {"a": 19.46, "b": 5.436, "c": 7.775, "beta": 106.3}, "sites": [["K", "4i", 0.1008, 0, 0.4619], ["K", "4i", 0.1643, 0, 0.9557], ["K", "4i", 0.3053, 0, 0.7183], ["K", "4i", 0.4775, 0, 0.2518], ["Rh", "2a", 0, 0, 0], ["Rh", "4i", 0.311, 0, 0.2972], ["O", "4i", 0.0243, 0, 0.7873], ["O", "4i", 0.2229, 0, 0.3312], ["O", "4i", 0.3233, 0, 0.0746], ["O", "4i", 0.3917, 0, 0.4889]], "relaxed_in": "r²SCAN", "starting_structure": "a calculated one from the Alexandria database"}, "values": {"magnetic_order": "ferromagnetic", "kind_of_order_is_decided_in_this_method": false, "net_moment_μB_per_formula_unit": 1.0, "magnetisation_T": 0.03, "site_moments_μB": {"Rh1": 0.83, "Rh2": -0.13, "O1": 0.23, "O2": -0.07, "O3": -0.05}, "spin_polarisation_at_fermi_level_percent": 100, "whole_band_gap_of_the_insulating_spin_eV": 1.46, "list_of_orders": [{"order": "parallel spins", "energy_meV_per_magnetic_atom": 0}, {"order": "spins opposed in none of the Rh1–Rh1 pairs at 5.44 Å, all at 7.78 Å and all at 10.10 Å", "energy_meV_per_magnetic_atom": 2.4}, {"order": "spins opposed in none of the Rh1–Rh1 pairs at 5.44 Å, all at 7.78 Å and none at 10.10 Å", "energy_meV_per_magnetic_atom": 6.3}, {"order": "spins opposed in none of the Rh1–Rh1 pairs at 5.44 Å, none at 7.78 Å and all at 10.10 Å", "energy_meV_per_magnetic_atom": 7.2}, {"order": "spins opposed in all of the Rh1–Rh1 pairs at 5.44 Å, all at 7.78 Å and half at 10.10 Å", "energy_meV_per_magnetic_atom": 15.8}]}, "ground_state": {"method": "r²SCAN", "program": "dft", "energy_above_hull_meV_per_atom": 60}, "notes_on_the_results": {"notes": ["By their coarse meshes of k-points, the list's energies can be several meV off.", "The magnetic order is undecided, since the lowest states are too close to rank with confidence. One of them has opposed spins and no net moment, and the values are for another.", "This is the lowest state found from eight collinear starts. The list's distances and energies, per magnetic atom, are from rougher runs with fewer k-points, on the structure relaxed from parallel spins. With the full k-points, and relaxed only where that promised a gain, the best other state lies 2.4 meV per magnetic atom higher. The list leaves out further states, from +17.2 up. The atoms that count as magnetic here are 1/3 of the Rh.", "It is a half-metal, with its gap in the minority spin.", "The ground state leaves out spin–orbit coupling, which is strong on Rh, and can change or remove the moments, and with them the order and any gap."]}}